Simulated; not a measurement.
{"formula": "Mg2Pd6Ag", "space_group": "P4_2/mnm", "property": "Bader charges", "method": {"name": "r²SCAN, with Bader's analysis of the density", "program": "our DFT code", "known_error": "In our tests on over 100 crystals, our DFT code's and VASP's mean charges of an element differed by 0.01 e in the median, and by about 0.3 e at most, in perchlorates, where our DFT code's match a calculation with all the electrons."}, "notes": ["Sites are numbered by element in the order of the structure's list, and are given only where an element's atoms differ by 0.05 e or more.", "A Bader charge is not an oxidation state: in a salt it's usually smaller, and in an alloy it also counts how the atoms share the space.", "Our own script averages the atoms' charges, and gives any maximum of the density on a bond between two like atoms of a non-metal or metalloid to those atoms.", "Electrons between the atoms, as in an electride, count as an atom's unless the density has a maximum there."], "structure": {"cell": {"a": 8.303, "c": 4.031}, "sites": [["Mg", "4f", 0.3239, 0.3239, 0], ["Pd", "4g", 0.3389, 0.6611, 0], ["Pd", "8i", 0.0043, 0.6652, 0], ["Ag", "2a", 0, 0, 0]], "relaxed_in": "r²SCAN", "starting_structure": "a calculated one from the Alexandria database"}, "values": {"mean_charges_e": {"Mg": 1.61, "Pd": -0.5, "Ag": -0.21}, "charges_of_unlike_sites_e": {"Pd1": -0.58, "Pd2": -0.46}, "mean_basin_volumes_Å3": {"Mg": 5.5, "Pd": 18.4, "Ag": 17.6}}, "ground_state": {"method": "r²SCAN", "program": "our DFT code", "energy_above_hull_meV_per_atom": 12, "magnetic_order": "none"}, "run_times": {"this_property": ["Our DFT code, r²SCAN single point with Bader charges (18 atoms, 300 k-points): 75 s on 4 vCPUs (Intel Xeon)."]}}